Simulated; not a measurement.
{"formula": "Na6P4O10·4H2O", "space_group": "P-1", "property": "electronic permittivity and Born charges", "method": {"name": "HSE06 perturbation theory, with the ions held, on the structure from r²SCAN", "program": "dft", "known_error": "In our tests of HSE06 on 19 crystals without moments, the electronic permittivity was typically 2% from the measured one, and at worst 35% too low, but no tested crystal was molecular or hydrogen-bonded."}, "notes": ["The indices and the reflectance, at normal incidence, hold well below the gap and above the vibrations, and the polarisability is by Clausius and Mossotti's relation. A single permittivity is a mean over directions, and the single index and the reflectance follow from the mean electronic permittivity. The principal indices are listed lowest first, and the birefringence is their spread.", "Tensors have x along a and y in the plane of a and b, and a Born tensor is that of the atom at its site's listed position, with a row for each direction of the field. An element's sites are numbered in the structure's order.", "The structure's stability wasn't tested in HSE06.", "The remaining notes are on the crystal's structure and ground state.", "The gap in r²SCAN is typically 20 to 30% too narrow, by our tests."], "values": {"electronic_permittivity": 2.37, "refractive_index": 1.54, "principal_refractive_indices": [1.504, 1.52, 1.594], "birefringence": 0.09, "reflectance_below_the_gap": 0.045, "electronic_polarisability_Å3_per_formula_unit": 26.8, "electronic_permittivity_tensor": [[2.31, 0.01, 0.01], [0.01, 2.27, -0.03], [0.01, -0.03, 2.54]], "born_charges_e": [{"site": "Na1", "mean": 1.07, "tensor": [[1.25, -0.06, -0.06], [0, 1.09, 0.06], [0, 0.02, 0.89]]}, {"site": "Na2", "mean": 1.16, "tensor": [[1.08, -0.05, 0.06], [-0.06, 1.17, 0.01], [0, 0.07, 1.24]]}, {"site": "Na3", "mean": 1.09, "tensor": [[1.09, 0.02, 0.01], [-0.03, 1.23, -0.02], [-0.03, -0.03, 0.94]]}, {"site": "H1", "mean": 0.6, "tensor": [[1.08, 0.1, 0.07], [0.19, 0.32, 0.01], [0.21, 0.02, 0.39]]}, {"site": "H2", "mean": 0.58, "tensor": [[0.28, 0, 0.12], [-0.01, 0.46, -0.17], [0.2, -0.38, 1.0]]}, {"site": "H3", "mean": 0.62, "tensor": [[0.36, 0.18, -0.26], [0.15, 0.5, -0.34], [-0.21, -0.3, 0.99]]}, {"site": "H4", "mean": 0.55, "tensor": [[0.73, -0.41, -0.23], [-0.27, 0.48, 0.1], [-0.21, 0.15, 0.45]]}, {"site": "P1", "mean": 1.78, "tensor": [[2.1, -0.06, -0.04], [-0.08, 2.01, -0.1], [0.16, 0.2, 1.22]]}, {"site": "P2", "mean": 2.49, "tensor": [[2.61, 0.11, 0.18], [-0.04, 2.18, 0.13], [-0.31, -0.28, 2.66]]}, {"site": "O1", "mean": -1.47, "tensor": [[-2.25, -0.26, 0.14], [-0.42, -1.11, 0.07], [0.02, 0.02, -1.06]]}, {"site": "O2", "mean": -1.11, "tensor": [[-0.8, -0.12, 0.04], [-0.12, -0.95, 0.28], [-0.05, 0.33, -1.57]]}, {"site": "O3", "mean": -1.68, "tensor": [[-1.31, -0.17, -0.27], [-0.1, -1.38, -0.38], [-0.15, -0.44, -2.37]]}, {"site": "O4", "mean": -1.1, "tensor": [[-1.38, 0.2, 0.07], [0.03, -0.88, -0.01], [0.02, -0.05, -1.03]]}, {"site": "O5", "mean": -1.62, "tensor": [[-2.15, -0.37, 0.29], [-0.29, -1.25, 0.11], [0.49, 0.3, -1.47]]}, {"site": "O6", "mean": -1.48, "tensor": [[-1.49, 0.51, -0.08], [0.54, -1.7, 0.14], [-0.1, 0.33, -1.26]]}, {"site": "O7", "mean": -1.47, "tensor": [[-1.21, 0.38, -0.03], [0.52, -2.16, 0.11], [-0.03, 0.04, -1.03]]}]}, "structure": {"cell": {"a": 5.982, "b": 6.149, "c": 11.376, "alpha": 99.1, "beta": 95.97, "gamma": 117.62}, "sites": [["Na", "2i", 0.0766, 0.1739, 0.3802], ["Na", "2i", 0.2727, 0.3062, 0.081], ["Na", "2i", 0.3323, 0.491, 0.6451], ["H", "2i", 0.0921, 0.3694, 0.8535], ["H", "2i", 0.2236, 0.8042, 0.0137], ["H", "2i", 0.2399, 0.8924, 0.8893], ["H", "2i", 0.2533, 0.2314, 0.8254], ["P", "2i", 0.3423, 0.8342, 0.4293], ["P", "2i", 0.4067, 0.9249, 0.2513], ["O", "2i", 0.084, 0.8172, 0.443], ["O", "2i", 0.1822, 0.9039, 0.9661], ["O", "2i", 0.2345, 0.679, 0.1558], ["O", "2i", 0.2687, 0.3961, 0.8581], ["O", "2i", 0.3054, 0.9748, 0.7468], ["O", "2i", 0.3289, 0.1279, 0.2479], ["O", "2i", 0.3707, 0.6054, 0.4428]], "relaxed_in": "r²SCAN", "starting_structure": "a calculated one from the Materials Project"}, "ground_state": {"method": "r²SCAN", "program": "dft", "energy_above_hull_meV_per_atom": 72, "magnetic_order": "none"}, "run_times": {"this_property": ["HSE06 single point (32 atoms, 12 k-points): 16 s on 16 vCPUs (Intel Xeon).", "HSE06 DFPT permittivity and Born charges with their ground state (32 atoms, 12 k-points, further k-points of its own for the field's response): 2.4 min on 16 vCPUs (Intel Xeon).", "Together these used 43 vCPU-minutes."]}}